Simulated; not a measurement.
{"series": "Ions by the loss of CO from MCp(CO)(py), in the gas", "what_changes": "the central atom, M", "about": "These values are gathered from the members' own records, and the series may have further members that aren't given here. A pair of members is compared in the methods that have both. The methods disagree on it if two put it in opposite orders, each by more than any stated margin, and it's otherwise too close to tell if one is within that margin. Signs are counted likewise. A percentage is null where the mean size is within the margin. Agreement between methods doesn't show that they're right.", "quantities": [{"quantity": "the threshold at 0 K of dissociative ionisation, in eV", "methods_and_checks": ["A threshold is the least energy that an electron has to bring for the parts at rest, with no barrier or resonance calculated, and a negative one means that the step gives out energy. Single points in PySCF, in a triple-zeta basis with diffuse functions (quadruple zeta for CCSD(T)), on ωB97X-D3(BJ) structures, with a shared spin–orbit shift and, unless the value is vertical, zero-point energy. A member may never have been made. Each ion has the lowest form that any start reached. Other isomers weren't searched for, and may lie lower. The check that follows covers only the members that are marked as within it. On 16 measured thresholds of dissociative ionisation (of halomethanes, three hydrides and three carbonyls), ωB97M-V is off by a mean of 0.25 eV (2.1%), which passes the limit of 3% that was set beforehand, as do its trends."], "members": [{"member": "e⁻ + CoCp(CO)(py) → CoCp(py)⁺ + CO + 2 e⁻", "note": "The methods disagree on the spin of CoCp(CO)(py): the singlet is lower in r²SCAN-D4 and B2GP-PLYP-D3(BJ), by up to 1.44 eV. The relaxed CoCp(CO)(py) is taken as the triplet in every method. In the reference determinant of B2GP-PLYP-D3(BJ), CoCp(CO)(py) is a mixture of spins (⟨S²⟩ is 2.53, against 2.00 for a pure triplet), which makes B2GP-PLYP-D3(BJ) less sure.", "ωB97M-V": 6.46, "PBE0-D3(BJ)": 6.65, "r²SCAN-D4": 7.18, "B2GP-PLYP-D3(BJ)": 6.32}, {"member": "e⁻ + RhCp(CO)(py) → RhCp(py)⁺ (rearranged) + CO + 2 e⁻", "note": "RhCp(py)⁺ has 3 stretched or broken Rh–C bonds (4.32, 4.86 Å). So this value isn't comparable with an intact ion's. The methods disagree on the form of RhCp(py)⁺: another is lower in B2GP-PLYP-D3(BJ), by up to 0.10 eV.", "ωB97M-V": 7.47, "PBE0-D3(BJ)": 7.75, "r²SCAN-D4": 8.01, "B2GP-PLYP-D3(BJ)": 7.94}, {"member": "e⁻ + IrCp(CO)(py) → IrCp(py)⁺ + CO + 2 e⁻", "note": "ωB97M-V lies 0.32 eV outside the other functionals' range for this value, so the main value is unsure. In smaller compounds of transition metals where it did so, CCSD(T) usually lay towards the others.", "ωB97M-V": 7.71, "PBE0-D3(BJ)": 8.04, "r²SCAN-D4": 8.27, "B2GP-PLYP-D3(BJ)": 8.07}], "agreement": {"margin": 0.05, "all methods": {"on_each_member's_sign": {"agree": 3, "disagree": 0}, "on_each_pair's_order": {"agree": 3, "disagree": 0}}, "PBE0-D3(BJ) against ωB97M-V": {"on_each_member's_sign": {"agree": 3, "disagree": 0}, "on_each_pair's_order": {"agree": 3, "disagree": 0}, "mean_difference": 0.267, "mean_absolute_difference_as_percent_of_the_mean_size": 3.7, "mean_absolute_difference_in_changes_between_members_as_percent_of_their_mean_size": 11.2}, "r²SCAN-D4 against ωB97M-V": {"on_each_member's_sign": {"agree": 3, "disagree": 0}, "on_each_pair's_order": {"agree": 3, "disagree": 0}, "mean_difference": 0.607, "mean_absolute_difference_as_percent_of_the_mean_size": 8.4, "mean_absolute_difference_in_changes_between_members_as_percent_of_their_mean_size": 14.4}, "B2GP-PLYP-D3(BJ) against ωB97M-V": {"on_each_member's_sign": {"agree": 3, "disagree": 0}, "on_each_pair's_order": {"agree": 3, "disagree": 0}, "mean_difference": 0.23, "mean_absolute_difference_as_percent_of_the_mean_size": 4.5, "mean_absolute_difference_in_changes_between_members_as_percent_of_their_mean_size": 48.8}}}, {"quantity": "the threshold at 0 K of dissociative attachment, with the electron on what remains, in eV", "methods_and_checks": ["A threshold is the least energy that an electron has to bring for the parts at rest, with no barrier or resonance calculated, and a negative one means that the step gives out energy. Single points in PySCF, in a triple-zeta basis with diffuse functions (quadruple zeta for CCSD(T)), on ωB97X-D3(BJ) structures, with a shared spin–orbit shift and, unless the value is vertical, zero-point energy. A member may never have been made. Each ion has the lowest form that any start reached. Other isomers weren't searched for, and may lie lower. Thresholds of attachment aren't checked against measurements."], "members": [{"member": "e⁻ + CoCp(CO)(py) → CoCp(py)⁻ + CO", "note": "The methods disagree on the spin of CoCp(CO)(py): the singlet is lower in r²SCAN-D4 and B2GP-PLYP-D3(BJ), by up to 1.44 eV. The relaxed CoCp(CO)(py) is taken as the triplet in every method. In the reference determinant of B2GP-PLYP-D3(BJ), CoCp(CO)(py) is a mixture of spins (⟨S²⟩ is 2.53, against 2.00 for a pure triplet), which makes B2GP-PLYP-D3(BJ) less sure. Its own record has more doubts.", "ωB97M-V": 0.38, "PBE0-D3(BJ)": 0.59, "r²SCAN-D4": 0.78, "B2GP-PLYP-D3(BJ)": -0.07}, {"member": "e⁻ + RhCp(CO)(py) → RhCp(py)⁻ (rearranged) + CO", "note": "RhCp(py)⁻ has 1 stretched or broken Rh–N bond (3.62 Å). So this value isn't comparable with an intact ion's.", "ωB97M-V": 0.72, "PBE0-D3(BJ)": 0.96, "r²SCAN-D4": 1.07, "B2GP-PLYP-D3(BJ)": 1.09}, {"member": "e⁻ + IrCp(CO)(py) → IrCp(py)⁻ (rearranged) + CO", "note": "IrCp(py)⁻ has 1 stretched or broken Ir–C bond (3.07 Å). So this value isn't comparable with an intact ion's.", "ωB97M-V": 1.09, "PBE0-D3(BJ)": 1.29, "r²SCAN-D4": 1.39, "B2GP-PLYP-D3(BJ)": 1.34}], "agreement": {"margin": 0.05, "all methods": {"on_each_member's_sign": {"agree": 2, "disagree": 1}, "on_each_pair's_order": {"agree": 3, "disagree": 0}}, "PBE0-D3(BJ) against ωB97M-V": {"on_each_member's_sign": {"agree": 3, "disagree": 0}, "on_each_pair's_order": {"agree": 3, "disagree": 0}, "mean_difference": 0.217, "mean_absolute_difference_as_percent_of_the_mean_size": 29.7, "mean_absolute_difference_in_changes_between_members_as_percent_of_their_mean_size": 5.6}, "r²SCAN-D4 against ωB97M-V": {"on_each_member's_sign": {"agree": 3, "disagree": 0}, "on_each_pair's_order": {"agree": 3, "disagree": 0}, "mean_difference": 0.35, "mean_absolute_difference_as_percent_of_the_mean_size": 47.9, "mean_absolute_difference_in_changes_between_members_as_percent_of_their_mean_size": 14.1}, "B2GP-PLYP-D3(BJ) against ωB97M-V": {"on_each_member's_sign": {"agree": 2, "disagree": 1}, "on_each_pair's_order": {"agree": 3, "disagree": 0}, "mean_difference": 0.0567, "mean_absolute_difference_as_percent_of_the_mean_size": 48.9, "mean_absolute_difference_in_changes_between_members_as_percent_of_their_mean_size": 115.5}}}]}